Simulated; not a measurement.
{"formula": "Sc2Pd8Au", "space_group": "C2/m", "property": "relaxed structure and formation energy", "method": {"name": "r²SCAN", "program": "dft", "known_error": "On alloys and other crystals with few anions or none in our tests, it missed measured formation enthalpies by 0.05 eV per atom and volumes by 1.5% on average. Its competing phases and elements may have used any of our builds. Put on one zero, their energies agreed within 0.13 meV per atom in nine of ten, but about one magnetic run in fifty ended in another state."}, "notes": ["A learned potential took the relaxation's first steps, and DFT finished it. No distortion of lower symmetry was looked for, except any that an order of spins or orbitals brings, so the crystal may be unstable against one.", "The values with spin–orbit coupling rest on a further run, with no atom moved. All the others leave it out.", "The hull is built from a list of measured and predicted phases of these elements, in the same method. Most of those were relaxed by a learned potential and then loosely by DFT, which in a few left the potential's cell as it was.", "In our tests the cohesive energies of 22 transition metals missed by 0.4 eV per atom on average, and a compound carries its elements' errors in proportion.", "The states at the Fermi level are averaged over about 0.1 eV.", "A label such as Pd1 counts that element's sites, in the structure's order.", "The formation energy is relative to hcp Sc (ferromagnetic in r²SCAN, unlike the real metal; the moments lower that metal by about 40 meV per Sc atom), fcc Pd (ferromagnetic in r²SCAN, unlike the real metal; the moments lower that metal by about 10 meV per Pd atom) and fcc Au.", "Our list of phases has no other structure of this formula, so none was compared."], "structure": {"cell": {"a": 14.195, "b": 4.061, "c": 6.358, "beta": 107.12}, "sites": [["Sc", "4i", 0.2819, 0, 0.3358], ["Pd", "4i", 0.0961, 0, 0.4532], ["Pd", "4i", 0.1767, 0, 0.9075], ["Pd", "4i", 0.3544, 0, 0.8024], ["Pd", "4i", 0.4584, 0, 0.2755], ["Au", "2a", 0, 0, 0]], "relaxed_in": "r²SCAN", "before_relaxation": {"source": "a calculated one from the Alexandria database", "space_group": "C2/m", "cell": {"a": 14.321, "b": 4.102, "c": 6.411, "beta": 107.18}, "sites": [["Sc", "4i", 0.2817, 0, 0.3365], ["Pd", "4i", 0.0963, 0, 0.4536], ["Pd", "4i", 0.1769, 0, 0.9071], ["Pd", "4i", 0.3543, 0, 0.8028], ["Pd", "4i", 0.4586, 0, 0.2758], ["Au", "2a", 0, 0, 0]]}}, "values": {"formation_energy_eV_per_atom": -0.584, "energy_above_hull_meV_per_atom": 87, "cohesive_energy_eV_per_atom": 4.61, "band_gap_eV": 0.0, "states_at_fermi_level_per_eV_per_atom": 0.36, "unenhanced_sommerfeld_coefficient_mJ_per_K2_per_mol_of_atoms": 0.84, "density_g_per_cm3": 10.79, "volume_Å3_per_atom": 15.92, "magnetic_order": "none", "formation_energy_with_spin_orbit_eV_per_atom": -0.582, "band_gap_with_spin_orbit_eV": 0.0, "states_at_fermi_level_with_spin_orbit_per_eV_per_atom": 0.37, "dimensions_of_bonding": 3, "is_polar": false, "nearest_neighbours_Å": {"Sc–Pd": 2.64, "Pd–Au": 2.74}, "neighbours": {"Sc": "10 Pd at 2.64 to 2.95 Å and 2 Sc at 3.23 Å [cuboctahedron]", "Pd1": "3 Sc (2 at 2.75 and 1 at 2.95 Å), 8 Pd at 2.78 to 2.96 Å and 1 Au at 2.80 Å [cuboctahedron]", "Pd2": "3 Sc (1 at 2.69 and 2 at 2.72 Å), 1 Au at 2.74 Å and 8 Pd at 2.78 to 2.90 Å [cuboctahedron]", "Pd3": "3 Sc (2 at 2.76 and 1 at 2.84 Å), 7 Pd at 2.79 to 2.93 Å and 2 Au at 2.91 Å [cuboctahedron]", "Pd4": "1 Sc at 2.64 Å, 9 Pd at 2.75 to 2.93 Å and 2 Au at 2.85 Å [cuboctahedron]", "Au": "12 Pd at 2.74 to 2.91 Å [cuboctahedron]"}, "shortest_distances_of_other_pairs_Å": {"Sc–Au": 3.94}, "lowest_mixture_of_other_formulas": [{"formula": "ScPd5", "space_group": "Cmmm", "share_of_atoms": 0.446, "formation_energy_eV_per_atom": -0.607, "structure_is_from": "OQMD"}, {"formula": "Sc2Pd5Au", "space_group": "Pbam", "share_of_atoms": 0.331, "formation_energy_eV_per_atom": -0.895, "structure_is_from": "OQMD"}, {"formula": "ScPd6Au2", "space_group": "P4_2/mnm", "share_of_atoms": 0.223, "formation_energy_eV_per_atom": -0.469, "structure_is_from": "Alexandria"}], "energy_above_that_mixture_meV_per_atom": 87}, "notes_on_the_results": {"notes": ["No lower state came from starting with parallel spins."]}, "run_times": {"relaxation_and_ground_state": ["The learned potential PET-MAD, first guess at the structure, which DFT may not use (11 atoms): 18 s on 4 vCPUs (AMD EPYC).", "r²SCAN single point, 2 runs (11 atoms): 8 s (200 k-points, light settings) and 10 s (72 k-points, spin-polarised) on 4 vCPUs (AMD EPYC).", "r²SCAN single point, 3 runs (11 atoms): from 11 s (200 k-points, spin-polarised, light settings) to 25 s (540 k-points) on 16 vCPUs (Intel Xeon), summing to 51 s.", "r²SCAN relaxation (11 atoms, 243 k-points, 5 steps): 8 s on 16 vCPUs (AMD EPYC).", "r²SCAN single point with band energies (11 atoms, 270 k-points, bands at 348 k-points): 25 s on 16 vCPUs (Intel Xeon).", "r²SCAN single point with density of states (11 atoms, 135 k-points, 1,080-point k-mesh for the density of states): 8 s on 16 vCPUs (AMD EPYC).", "r²SCAN+SOC single point with density of states (11 atoms, 135 k-points, 1,080-point k-mesh for the density of states): 88 s on 16 vCPUs (Intel Xeon).", "Together these used 50 vCPU-minutes."]}}